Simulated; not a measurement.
{"step": "SiBr2(CH3)2* → SiBr2CH3* + CH3*", "face": "Mo(110)", "about": "Part of a network of reactions for the thermal atomic layer deposition of Mo on itself. The slab was cut from the crystal at rev-vdW-DF2's lattice (a = 3.149 Å), and is 6.7 Å thick, with its lowest 50% of atoms held. In rev-vdW-DF2's tests of this slab with Cl, CO and an adatom, a finer k-mesh than the energies' moved an energy of adsorption by up to 0.03 eV (1.5%), a wider cell (where the site was the same) by 0.02 eV (0.8%), and more held layers by 0.02 eV (0.9%), where the percentages are of those energies' mean size. ", "method": "Plane-wave PAW DFT in our DFT code. rev-vdW-DF2 made the structures and vibrations, from starts that learned potentials proposed, and r²SCAN+rVV10, optB88-vdW and RPBE are single points on those structures. optB88-vdW is close kin to rev-vdW-DF2, so their agreement shows little, and RPBE has no dispersion, so it binds large fragments too weakly. A star marks what is adsorbed. Each fragment is alone in its cell on a clean face, where a film that grows is crowded and rough. Energies are electronic, with no zero-point energy unless they say so. The slab is Mo64, with its lowest 32 atoms held, in a cell of 1.12 nm² by 25 Å, with a dipole correction. Its k-mesh is 2×2 shifted for structures and 3×3 for energies, which are extrapolated from a Gaussian smearing of 0.2 eV. Each energy had a search for lower electronic states. rev-vdW-DF2's also tested for a magnet, and the other methods have spin only where it found one. Wavenumbers are with the slab held still, so by the reduced mass the stretch of a bond to one of its atoms is too low, by up to about half where that atom is much the lighter. Reactants and products are each at their lowest found, and apart, from runs that aren't among those timed here. For a metal complex that any cycle doses, a whole silane, H2, O2, O3 and N2O, that is only among the forms in which it lands from the gas. Free molecules and solids were relaxed in rev-vdW-DF2 too, in cells and meshes of their own, and each method has one cutoff for them and the slab. Atoms count as bonded within 1.22 times the sum of their covalent radii plus 0.1 Å, and hollows of different stacking aren't told apart.", "search": "The learned potential PET-MAD began 36 scans and 80 guesses with the bonds half made, and refined the lowest. Another learned potential climbed from 32 copies of the lowest tops. DFT tried 2 of the lowest paths, and a lower one may exist. Moves between sites and conformers are taken to be faster than the step. One calculator jumped between all these structures, which is the likely cause of any warning on its trajectory's energy.", "known_errors": ["Against 15 barriers of small molecules on Ru, Rh, Ir and NiAl, derived from measurements (three are those of functionals that match molecular beams, one of them RPBE), the mean absolute error was 0.41 eV (46% of the mean size) in rev-vdW-DF2, 0.50 (55%) in r²SCAN+rVV10, 0.35 (39%) in optB88-vdW and 0.16 (18%) in RPBE. On average rev-vdW-DF2 put the 7 from the gas 0.56 eV (77%) too low, the 5 splittings on the surface 0.29 eV (31%) too low and the 3 recombinations 0.28 eV (22%) too high. In rev-vdW-DF2, 29 differences between them of over 0.2 eV (0.87 on average) were 58% off, and 86% had the right sign. So rev-vdW-DF2 missed our pass mark (0.2 eV and 25%, with differences under 50% off and 85% right in sign). RPBE met it. Trends between faces are barely tested. No measured case had a halogen, a precursor or a large ligand, or was on Mo or a silicide.", "A random 162 steps were searched again on PET-MAD alone, about three times as hard and from another seed. In rev-vdW-DF2 its top was over 0.1 eV lower (about 14% of a typical barrier) in 24, and that much higher in 11. Only 10 of the lower ones were converged saddles that lead to the products, and those were at most 0.5 eV lower.", "As a test of the program alone, VASP made r²SCAN+rVV10 single points on the same structures for 1099 steps of smaller fragments without spin. Its barriers differed from our DFT code's by a mean 0.004 eV (0.6% of their mean size), and by at most 0.03."], "outcome": "On the lowest proposed path DFT couldn't converge this step's saddle, so the barrier is only an estimate, which may be too high or too low. The top is no stationary point: DFT relaxed it with its reacting coordinates held where PET-MAD's path was highest, and with springs on any other bond within the adsorbate that was about to part. ", "reaction_energy_eV": {"rev-vdW-DF2": -0.21, "r²SCAN+rVV10": -0.12, "optB88-vdW": -0.11, "RPBE": 0.34, "range": "0.55 eV, 282% of their mean size (0.10 eV without RPBE)", "signs": "differ, but only by RPBE's"}, "in_rev-vdW-DF2": {"apart": {"SiBr2(CH3)2*": "Br to 1 Mo (×2)", "CH3*": "C to 3 Mo", "SiBr2CH3*": "Br to 3 Mo; Br to 2 Mo"}, "at_the_top": {"bonds_to_the_slab_Å": {"Br10–Mo(s)": [2.79], "Br11–Mo(s)": [2.81, 2.83]}, "own_bonds_Å": {"C1–Si5": 1.86, "Si5–C6": 1.88, "Si5–Br10": 2.28, "Si5–Br11": 2.38}, "bader_charge_e": -0.13, "bader_charges_e": {"C1": -0.73, "Si5": 2.45, "C6": -0.77, "Br10": -0.66, "Br11": -0.63}, "work_function_eV": {"clean": 4.84, "with_it": 3.41}, "d_band_centre_of_the_bonded_atoms_when_clean_eV": -0.21, "largest_move_of_a_slab_atom_Å": 0.08, "wavenumbers_cm-1": "35 35 50 65 73 75 92 104 138 151 164 174 181 270 349 629 675 725 762 772 833 1224 1236 1364 1369 1397 1402 2858 2943 2964 3018 3021 3043"}}, "notes": ["SiBr2(CH3)2* is taken as it lands from the gas, with no full bond from its Si to the slab. A form with one may be much lower, and may be the one in which it lands on another face.", "Past the top further bonds part, to give SiCH3* + CH3* + 2 Br*, so the path doesn't end at the equation's products, and any backward rate follows only from detailed balance.", "In RPBE the reactant lies above the free molecule at this structure, so that method's rates here mean little.", "In RPBE the top lies below the reactants or the products, so the barrier is only the rise to the higher of those."], "run_times": ["a search for a fragment's poses with the learned potential PET-MAD (75 atoms): 295 s on 16 vCPUs (AMD EPYC).", "a search for a step's saddles with the learned potential PET-MAD (75 atoms): 3,256 s on 16 vCPUs (Intel Xeon).", "rev-vdW-DF2 search for a saddle and its ends in our DFT code, with the learned potential PET-MAD choosing the steps (75 atoms): 4,961 s on 16 vCPUs (AMD EPYC).", "rev-vdW-DF2 relaxation of a slab in our DFT code (64 atoms): 29 s on 16 vCPUs (AMD EPYC).", "rev-vdW-DF2 single point on a slab in our DFT code, with a search for lower electronic states, 3 runs (64 to 75 atoms): 20 to 455 s each on 16 vCPUs (AMD EPYC).", "r²SCAN+rVV10 single point on a slab in our DFT code, with a search for lower electronic states, 2 runs (64 to 75 atoms): 166 to 323 s each on 16 vCPUs (AMD EPYC, Intel Xeon).", "optB88-vdW single point on a slab in our DFT code, with a search for lower electronic states, 2 runs (64 to 75 atoms): 41 to 52 s each on 16 vCPUs (AMD EPYC).", "RPBE single point on a slab in our DFT code, with a search for lower electronic states, 2 runs (64 to 75 atoms): 45 to 55 s each on 16 vCPUs (AMD EPYC, Intel Xeon).", "searches for saddles and their ends with a learned potential, and not DFT (75 atoms): 29 s on one shared H100.", "rev-vdW-DF2 force constants of an adsorbate by finite differences in our DFT code, 2 runs (75 atoms): 392 to 483 s each on 16 vCPUs (AMD EPYC)."]}